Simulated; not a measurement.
{"formula": "Mg(IO3)2", "space_group": "P2_1", "property": "electronic permittivity and Born charges", "method": {"name": "HSE06 perturbation theory, with the ions held, on the structure from r²SCAN", "program": "dft", "known_error": "In our tests of HSE06 on 19 crystals without moments, the electronic permittivity was typically 2% from the measured one, and at worst 35% too low."}, "notes": ["The indices and the reflectance, at normal incidence, hold well below the gap and above the vibrations, and the polarisability is by Clausius and Mossotti's relation. A single permittivity is a mean over directions, and the single index and the reflectance follow from the mean electronic permittivity. The principal indices are listed lowest first, and the birefringence is their spread.", "Tensors have x along a and y in the plane of a and b, and a Born tensor is that of the atom at its site's listed position, with a row for each direction of the field. An element's sites are numbered in the structure's order.", "The structure's stability wasn't tested in HSE06.", "The values leave out spin–orbit coupling.", "The remaining notes are on the crystal's structure and ground state.", "The gap in r²SCAN is typically 20 to 30% too narrow, by our tests."], "caution": "The crystal's structure or ground state is in some doubt; see the notes after the results.", "structure": {"cell": {"a": 5.506, "b": 5.161, "c": 9.457, "beta": 90.33}, "sites": [["Mg", "2a", 0.2325, 0, 0.2455], ["I", "2a", 0.2622, 0.5734, 0.5669], ["I", "2a", 0.2697, 0.0924, 0.8994], ["O", "2a", 0.0127, 0.2331, 0.3731], ["O", "2a", 0.089, 0.2875, 0.7786], ["O", "2a", 0.1567, 0.2143, 0.0662], ["O", "2a", 0.3322, 0.7843, 0.4195], ["O", "2a", 0.4494, 0.7764, 0.1073], ["O", "2a", 0.4712, 0.7216, 0.6925]], "relaxed_in": "r²SCAN", "starting_structure": "a calculated one from the Materials Project"}, "values": {"electronic_permittivity": 3.29, "refractive_index": 1.81, "principal_refractive_indices": [1.741, 1.842, 1.854], "birefringence": 0.113, "reflectance_below_the_gap": 0.084, "electronic_polarisability_Å3_per_formula_unit": 13.9, "electronic_permittivity_tensor": [[3.4, 0, 0.01], [0, 3.03, 0], [0.01, 0, 3.43]], "born_charges_e": [{"site": "Mg", "mean": 2.48, "tensor": [[2.75, 0.01, -0.42], [-0.02, 1.93, -0.13], [0.41, -0.01, 2.76]]}, {"site": "I1", "mean": 3.67, "tensor": [[3.9, -0.04, -0.1], [-0.07, 3.29, -0.43], [-0.31, -0.43, 3.81]]}, {"site": "I2", "mean": 3.51, "tensor": [[3.56, -0.14, 0.21], [-0.07, 3.13, -0.5], [0.35, -0.44, 3.85]]}, {"site": "O1", "mean": -1.61, "tensor": [[-2.17, -0.75, 0.34], [-0.18, -1.34, -0.21], [0.1, -0.16, -1.31]]}, {"site": "O2", "mean": -1.69, "tensor": [[-1.54, 0.66, -0.35], [0.22, -1.5, 0.61], [-0.59, 1.2, -2.04]]}, {"site": "O3", "mean": -1.51, "tensor": [[-1.32, 0.41, 0.51], [0.22, -1.13, 0.2], [0.28, -0.29, -2.09]]}, {"site": "O4", "mean": -1.7, "tensor": [[-1.5, -0.55, 0.29], [-0.42, -1.63, 0.59], [0.27, 1.18, -1.97]]}, {"site": "O5", "mean": -1.59, "tensor": [[-2.06, 1.11, -0.09], [0.58, -1.43, 0.2], [-0.12, 0.07, -1.27]]}, {"site": "O6", "mean": -1.56, "tensor": [[-1.62, -0.19, -0.4], [0.13, -1.32, -0.23], [-0.4, -0.55, -1.73]]}]}, "ground_state": {"method": "r²SCAN", "program": "dft", "energy_above_hull_meV_per_atom": 0, "magnetic_order": "none"}, "notes_on_the_results": {"notes": ["The remaining notes are on the crystal's structure and ground state.", "Only estimates put some other structures of this formula higher, so one may still be lower. They rest on stored DFT results in the DFT code's r²SCAN+rVV10, shifted by a fit to the scale of the DFT code's r²SCAN. Only the shift depends on structures that a learned potential relaxed."]}, "run_times": {"this_property": ["HSE06 single point (18 atoms, 12 k-points): 15 s on 16 vCPUs (AMD EPYC).", "HSE06 DFPT permittivity and Born charges with their ground state (18 atoms, 12 k-points, further k-points of its own for the field's response): 62 s on 16 vCPUs (AMD EPYC).", "Together these used 21 vCPU-minutes."]}}